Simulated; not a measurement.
{"material": "amorphous Si₇₃Mg₁₅Y₁₂ oxide", "nominal_atomic_percent": {"Mg": 5.38, "O": 64.16, "Si": 26.16, "Y": 4.3}, "how_its_cells_were_made": "The learned potential PET-MAD-S 1.6 cooled 6 melts of about 100 atoms (starting temperature 3800 to 4300 K) at 83 to 95 K/ps, with its pressure corrected to DFT's, to 45% of their starting temperature, and then to 300 K in a few ps. VASP, in r²SCAN+rVV10 without spin, then relaxed each glass's atoms and volume at 0 K. Springs kept the hot anions from pairing. So fast a quench leaves more disorder than a real glass has, and the composition may really crystallise or unmix.", "cell": "Number 5 of 6. One cell's values scatter about the glass's.", "atoms_in_the_cell": {"Mg": 5, "O": 63, "Si": 26, "Y": 4}, "structure": {"method": "A learned potential's quench, last relaxed in r²SCAN+rVV10 by our DFT code.", "cubic_cell_side_angstrom": 10.987, "positions_angstrom": {"Mg": [[3.74, 0.21, 3.66], [6.32, 1.57, 3.39], [10.96, 0.09, 6.7], [8.08, 3.78, 4.88], [3.68, 7.75, 2.43]], "O": [[0.58, 6.91, 7.88], [10.54, 6.27, 2.82], [7.43, 1.79, 4.99], [10.89, 5.87, 5.54], [9.81, 3.36, 5.53], [1.15, 4.42, 7.34], [9.31, 2.44, 0.17], [7.88, 10.19, 9.29], [10.1, 3.8, 2.23], [7.19, 10.2, 5.65], [10.9, 2.52, 8.9], [10.04, 1.11, 2.22], [6.14, 4.26, 4.44], [1.63, 6.19, 10.25], [7.4, 2.22, 2.05], [3.23, 7.01, 8.4], [7.16, 10.15, 0.9], [5.59, 7.94, 9.63], [5.18, 8.58, 1.38], [7.05, 3.9, 0.05], [1.94, 6.02, 3.73], [9.69, 5.07, 7.87], [2.93, 9.18, 3.59], [6.43, 6.39, 0.56], [1.07, 2.92, 4.07], [7.54, 5.23, 6.45], [3.37, 2.15, 10.94], [3.74, 4.58, 10.01], [3.87, 9.14, 7.03], [9.04, 0.63, 6.93], [2.73, 1.02, 2.14], [3.82, 6.84, 0.5], [7.54, 3.26, 8.08], [2.37, 10.89, 8.06], [5.17, 3.1, 6.57], [8.87, 5.65, 0.82], [5.52, 7.3, 6.75], [5.38, 10.56, 9.75], [2.58, 2.68, 8.5], [10.55, 0.91, 4.83], [10.9, 10.66, 8.67], [1.7, 0.06, 10.68], [3.0, 6.83, 5.92], [5.16, 2.6, 9.08], [0.53, 8.07, 4.42], [4.53, 2.28, 3.93], [7.26, 1.36, 10.44], [4.53, 6.61, 3.78], [0.9, 1.95, 6.57], [8.24, 5.26, 3.47], [7.67, 5.66, 9.28], [3.54, 4.39, 4.88], [0.94, 2.34, 0.91], [5.48, 10.87, 2.83], [6.91, 8.77, 3.3], [9.03, 10.14, 3.73], [2.57, 4.77, 1.39], [8.32, 7.89, 5.23], [1.51, 9.95, 5.79], [3.7, 0.36, 5.61], [6.52, 0.99, 7.38], [0.65, 10.29, 3.2], [1.59, 8.75, 9.48]], "Si": [[0.06, 2.47, 5.2], [0.03, 5.57, 7.12], [1.47, 9.33, 4.22], [10.39, 2.46, 1.41], [6.08, 2.53, 7.78], [6.82, 10.76, 10.39], [1.39, 10.33, 9.25], [9.36, 5.26, 2.34], [2.89, 5.52, 0.05], [3.31, 5.98, 4.6], [7.67, 2.5, 0.55], [7.63, 0.73, 6.16], [5.31, 7.46, 0.1], [7.94, 9.23, 4.51], [3.96, 7.48, 7.04], [7.55, 5.43, 10.89], [1.73, 7.21, 8.99], [8.09, 4.86, 7.9], [6.21, 9.65, 2.1], [4.91, 3.45, 5.01], [10.28, 0.12, 3.45], [2.93, 10.42, 6.6], [2.19, 1.27, 0.64], [3.69, 3.01, 9.61], [0.41, 6.5, 4.16], [1.1, 2.91, 7.91]], "Y": [[2.67, 3.23, 2.83], [9.26, 1.15, 9.07], [6.72, 6.43, 4.82], [6.13, 9.33, 8.1]]}}, "density": {"method": "The volume that VASP's r²SCAN+rVV10 gave after the learned potential's quench.", "known_error": "It was 4% from the measured density (root mean square) in 45 oxide glasses and dense films.", "g_per_cm3": 2.77}, "thermal_conductivity": {"method": "Calculated by the harmonic theory of Allen and Feldman, in r²SCAN+rVV10 without spin, by our plane-wave PAW DFT code. That relaxed the cell's atoms again at its volume, to 0.003 eV/Å, and found its force constants by perturbation theory, at 500 eV and Γ. They were interpolated to 4×4×4 wavevectors, with the long-ranged forces of the Born charges. A mode's diffusivity sums its couplings to the others by the heat flux, and we gave that sum's delta function a Gaussian's standard deviation of 1.5 meV, which is four spacings of the lower half of the modes. The modes have Bose–Einstein statistics, and the structure is frozen at every temperature. Anharmonicity, the long free paths of sound waves, any electrons' heat and a film's interfaces are left out.", "known_error": "It usually reads low, and it failed its check on films. For about 55 bulk oxide glasses at room temperature, it gave a median 0.8 of the measured value, and 0.65 to 1.1 for eight in ten. About a quarter of those were measured as diffusivities, which we multiplied by our own heat capacities. For 19 oxide and nitride films the median was 0.8 too, but that range was 0.5 to 1.6, and it predicted the changes between one laboratory's films no better than assuming none. In–Zn and In–Ga–Zn oxides read 0.45 to 0.75, and no oxide of Hf or Zr could be checked. Other temperatures are nearly unchecked, and the cold values can be much lower still, as Si₃N₄'s was at 100 K.", "at_300_k_w_per_m_k": 0.859, "along_x_y_and_z_at_300_k_w_per_m_k": [0.798, 0.91, 0.87], "by_temperature_w_per_m_k": {"100 K": 0.424, "150 K": 0.594, "200 K": 0.712, "250 K": 0.797, "300 K": 0.859, "400 K": 0.945, "500 K": 0.999, "600 K": 1.03}}, "dielectric_response": {"method": "Perturbation theory in r²SCAN+rVV10 by our DFT code, on a shifted 2×2×2 mesh, with the ions' part from the harmonic modes at Γ. One soft mode can dominate that part in a cell.", "known_error": "These weren't themselves checked against measurements. In 356 oxide cells both constants were a median 2% above those of a method in VASP, whose static constant erred by about 25% against measured oxides. That one was 1.6 to 1.8 times too high for five of nine films with much La or Zr, and only 0.4 to 0.6 of the four highest measured constants, those of Nb₂O₅, SrTa₂O₆, LaLuO₃ and a bismuth borate.", "electronic_dielectric_constant": 2.47, "static_dielectric_constant": 6.06, "mean_born_charges_e": {"Mg": 2.02, "O": -1.72, "Si": 3.22, "Y": 3.59}}, "run_times": ["r²SCAN+rVV10 relaxation, perturbation theory with a field and Allen–Feldman sums in our DFT code (98 atoms): 363 s on 16 vCPUs (AMD EPYC)."]}